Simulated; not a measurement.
{"formula": "Rb2U3WO12", "space_group": "C2/m", "property": "relaxed structure and formation energy", "method": {"name": "r²SCAN+U (U = 1 eV on uranium and 3 eV on W)", "program": "dft", "known_error": "On oxides and halides of Ce and uranium in our tests, it missed measured formation enthalpies by 0.04 eV per atom on average."}, "notes": ["A learned potential took the relaxation's first steps, and DFT finished it. No distortion of lower symmetry was looked for, except any that an order of spins or orbitals brings, so the crystal may be unstable against one.", "The values with spin–orbit coupling rest on a further run, with no atom moved and the spins started along c. All the others leave it out.", "The hull is built from a list of measured and predicted phases of these elements, in the same method. Most of those were relaxed by a learned potential and then loosely by DFT, which in a few left the potential's cell as it was.", "The energies of the metals with a U, and of O₂, F₂ and Cl₂, each have a shift that is fitted to measured formation enthalpies.", "A label such as U1 counts that element's sites, in the structure's order.", "The formation energy is relative to bcc Rb, uranium's fitted energy, W's fitted energy and O₂'s fitted energy.", "Our list of phases has no other structure of this formula, so none was compared.", "The moments on uranium are the spins alone, without the orbital moment, which opposes the spin and is usually as large or larger. The real moments on uranium, and their order, may be quite different, or they may vanish.", "Uranium has no stable isotope, so this crystal is radioactive.", "Its gap is called direct or indirect in the zone of the magnetic cell, which is twice as large as the crystal's primitive cell and folds its bands.", "The formation energy isn't corrected for spin–orbit coupling.", "In our tests on UO₂, CeO₂ and CeF₃, the gap in r²SCAN+U was about 1 to 3 eV too narrow (against the measured gaps in Chen and Kaltsoyannis, J. Phys. Chem. C 126, 11426, 2022; Lukens et al., Chemical Science, 2023; and Itoh et al., Journal of Luminescence, 2009).", "With spin–orbit coupling a gap in r²SCAN+U is usually too narrow, so it needn't be nearer the real one than the gap without.", "r²SCAN+U can choose the wrong magnetic order, or give one to a crystal that really has none.", "With a U, an order of the d orbitals can distort a crystal far more than it really does."], "caution": "Some of these results are doubtful; see the notes after them.", "structure": {"cell": {"a": 13.2, "b": 7.8, "c": 7.732, "beta": 123.62}, "sites": [["Rb", "4i", 0.3862, 0, 0.1597], ["U", "2a", 0, 0, 0], ["U", "4f", 0.25, 0.25, 0.5], ["W", "2c", 0, 0, 0.5], ["O", "4i", 0.0543, 0, 0.7859], ["O", "4i", 0.3249, 0, 0.5638], ["O", "8j", 0.1165, 0.1757, 0.5608], ["O", "8j", 0.1256, 0.1869, 0.1711]], "relaxed_in": "r²SCAN+U (U = 1 eV on uranium and 3 eV on W)", "before_relaxation": {"source": "a calculated one from the Alexandria database", "space_group": "R-3m", "cell": {"a": 7.88, "c": 18.846}, "sites": [["Rb", "6c", 0, 0, 0.3749], ["U", "9d", 0.5, 0, 0.5], ["W", "3a", 0, 0, 0], ["O", "18h", 0.1178, 0.8822, 0.9416], ["O", "18h", 0.1285, 0.8715, 0.1926]]}}, "values": {"formation_energy_eV_per_atom": -2.94, "energy_above_hull_meV_per_atom": 47, "band_gap_eV": 1.53, "gap_is_direct": true, "least_direct_gap_eV": 1.53, "density_g_per_cm3": 6.32, "volume_Å3_per_atom": 18.42, "magnetic_order": "antiferromagnetic", "kind_of_order_is_decided_in_this_method": true, "net_moment_μB_per_formula_unit": 0.0, "band_gap_with_spin_orbit_eV": 1.21, "dimensions_of_bonding": 3, "is_polar": false, "nearest_neighbours_Å": {"W–O": 1.91, "U–O": 2.05, "Rb–O": 3.18}, "neighbours": {"Rb": "15 O at 3.18 to 3.96 Å [3 more O at 4.21 Å]", "U1": "6 O (4 at 2.05 and 2 at 2.14 Å) [UO₆ octahedron]", "U2": "6 O (2 at 2.12, 2 at 2.14 and 2 at 2.19 Å) [UO₆ octahedron]", "W": "6 O at 1.91 Å [WO₆ octahedron]", "O1 and O3": "1 W at 1.91 Å, 1 U at 2.14 Å and 1 Rb at 3.34 to 3.68 Å", "O2": "2 U at 2.12 Å (134° apart) and 2 Rb at 3.18 and 3.64 Å", "O4": "2 U at 2.05 and 2.19 Å (137° apart) and 2 Rb at 3.48 and 3.78 Å"}, "shortest_distances_of_other_pairs_Å": {"U–W": 3.83, "U–U": 3.9}, "lowest_mixture_of_other_formulas": [{"formula": "Rb2U2WO10", "space_group": "P2_1/c", "share_of_atoms": 0.417, "formation_energy_eV_per_atom": -2.834}, {"formula": "U2O5", "space_group": "C2/c", "share_of_atoms": 0.292, "formation_energy_eV_per_atom": -3.477, "structure_is_by_analogy": true}, {"formula": "Rb2W2O7", "space_group": "P2_1/c", "share_of_atoms": 0.153, "formation_energy_eV_per_atom": -2.314, "structure_is_from": "the Materials Project"}, {"formula": "RbUO3", "space_group": "Pm-3m", "share_of_atoms": 0.139, "formation_energy_eV_per_atom": -3.158, "structure_is_from": "the Materials Project"}], "energy_above_that_mixture_meV_per_atom": 47}, "notes_on_the_results": {"notes": ["The crystal's relaxation began in space group R-3m with 18 atoms in the primitive cell, and didn't keep that symmetry.", "Through its 6 O, each U shares corners with 4 U (U–O–U 134 to 137°) and 2 W. Through its 6 O, W shares corners with 6 U. That count leaves out Rb.", "Occupations of the f and d shells' natural orbitals, out of 1 for each spin, with U = 1 eV on uranium and 3 eV on W: U2, majority 0.99, 0.25, 0.22, 0.19, 0.08 × 2, 0.07 and minority 0.18, 0.17, 0.15, 0.08, 0.07 × 2, 0.00; U1, 0.31, 0.30, 0.23, 0.15, 0.13 × 2, 0.00 in both spins; W, 0.40 × 2, 0.32 × 3 in both spins. These 5f orbitals are found without spin–orbit coupling, which would mix them, so the real states are combinations of them.", "The electrons with a U may settle in several states, and this is the lowest that a search found in this cell. The orbitals with a U have less symmetry than the starting structure, and the atoms were free to follow.", "Its band edges weren't searched for again with spin–orbit coupling, so its gap with that may be too wide."]}, "run_times": {"relaxation_and_ground_state": ["The learned potential PET-OMat, first guess at the structure, which DFT may not use (18 atoms): 10 s on 4 vCPUs (AMD EPYC).", "r²SCAN+U single point, 9 runs (18 atoms): from 50 s (3×3×3 k-mesh, light settings) to 2.4 min (3×3×3 k-mesh, spin-polarised) on 4 vCPUs (Intel Xeon), summing to 11 min.", "r²SCAN+U single point, 14 runs (spin-polarised): from 17 s (18 atoms, 3×3×3 k-mesh, light settings) to 3.2 min (36 atoms, 64 k-points) on 16 vCPUs, summing to 12 min.", "r²SCAN+U search for the lowest filling of the orbitals, 3 runs (spin-polarised, light settings): from 92 s (36 atoms, 4 k-points) to 7.5 min (18 atoms, 2×2×2 k-mesh) on 4 vCPUs (Intel Xeon), summing to 16 min.", "r²SCAN+U relaxation, 2 runs (18 atoms, spin-polarised): 3.2 min (60 k-points, 15 steps) and 4.8 min (4×4×4 k-mesh, 10 steps) on 16 vCPUs.", "r²SCAN+U single point with band energies, 3 runs (36 atoms, spin-polarised): from 66 s (15 k-points, bands at 10 k-points) to 4.2 min (64 k-points, bands at 46 k-points) on 16 vCPUs (Intel Xeon), summing to 8.4 min.", "r²SCAN+U+SOC single point with band energies (36 atoms, 15 k-points, bands at 10 k-points): 5.8 min on 16 vCPUs (AMD EPYC).", "Together these used 11 vCPU-hours."]}}